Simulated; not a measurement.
{"formula": "Ac2Ge2O7", "space_group": "P1", "property": "relaxed structure and formation energy", "method": {"name": "r²SCAN", "program": "dft", "known_error": "On oxides and halides in our tests, it missed measured formation enthalpies by 0.07 eV per atom and volumes by 1% on average."}, "notes": ["A learned potential took the relaxation's first steps, and DFT finished it. No distortion of lower symmetry was looked for, except any that an order of spins or orbitals brings, so the crystal may be unstable against one.", "The values with spin–orbit coupling rest on a further run, with no atom moved. All the others leave it out.", "The hull is built from a list of measured and predicted phases of these elements, in the same method. Most of those were relaxed by a learned potential and then loosely by DFT, which in a few left the potential's cell as it was.", "A label such as Ac1 counts that element's sites, in the structure's order.", "The formation energy is relative to fcc Ac, diamond Ge and O₂ molecules.", "Actinium has no stable isotope, so this crystal is radioactive.", "The gap in r²SCAN is typically 20 to 30% too narrow, by our tests."], "structure": {"cell": {"a": 7.097, "b": 7.261, "c": 7.291, "alpha": 63.96, "beta": 88.05, "gamma": 89.13}, "sites": [["Ac", "1a", 0, 0, 0], ["Ac", "1a", 0.0678, 0.5202, 0.4804], ["Ac", "1a", 0.3112, -0.0023, 0.4899], ["Ac", "1a", 0.5774, 0.4375, 0.8499], ["Ge", "1a", 0.1129, 0.4807, 0.9666], ["Ge", "1a", 0.4635, 0.8713, 0.0458], ["Ge", "1a", 0.5804, 0.4351, 0.3521], ["Ge", "1a", 0.8111, 0.0112, 0.498], ["O", "1a", 0.0246, 0.6109, 0.102], ["O", "1a", 0.2479, 0.6184, 0.736], ["O", "1a", 0.2566, 0.2666, 0.0979], ["O", "1a", 0.3064, 0.9642, 0.8492], ["O", "1a", 0.3225, 0.8096, 0.2674], ["O", "1a", 0.3683, 0.3458, 0.4836], ["O", "1a", 0.5597, 0.6198, 0.0927], ["O", "1a", 0.6379, 0.8414, 0.6474], ["O", "1a", 0.6455, 0.0452, 0.9984], ["O", "1a", 0.6751, 0.2242, 0.3109], ["O", "1a", 0.7161, 0.5094, 0.4974], ["O", "1a", 0.931, 0.3878, 0.8661], ["O", "1a", 0.9656, 0.9044, 0.3775], ["O", "1a", 0.972, 0.117, 0.6058]], "relaxed_in": "r²SCAN", "before_relaxation": {"source": "a guess, made by putting other elements into another crystal's structure, and relaxing or resizing it with learned potentials", "space_group": "P1", "cell": {"a": 7.058, "b": 7.221, "c": 7.244, "alpha": 64.18, "beta": 87.75, "gamma": 88.82}, "sites": [["Ac", "1a", 0, 0, 0], ["Ac", "1a", 0.0754, 0.5187, 0.4808], ["Ac", "1a", 0.3173, 0, 0.4869], ["Ac", "1a", 0.5828, 0.4445, 0.8388], ["Ge", "1a", 0.1166, 0.4833, 0.9655], ["Ge", "1a", 0.4676, 0.8753, 0.0407], ["Ge", "1a", 0.5909, 0.4415, 0.3442], ["Ge", "1a", 0.8179, 0.0164, 0.497], ["O", "1a", 0.0248, 0.6153, 0.1006], ["O", "1a", 0.2535, 0.6226, 0.7336], ["O", "1a", 0.2587, 0.268, 0.0997], ["O", "1a", 0.3066, 0.9689, 0.8464], ["O", "1a", 0.33, 0.8084, 0.2678], ["O", "1a", 0.3818, 0.3466, 0.4855], ["O", "1a", 0.5647, 0.6236, 0.0828], ["O", "1a", 0.6433, 0.8471, 0.6482], ["O", "1a", 0.6492, 0.0516, 0.9914], ["O", "1a", 0.6893, 0.2306, 0.3018], ["O", "1a", 0.7241, 0.526, 0.4856], ["O", "1a", 0.9355, 0.3911, 0.8605], ["O", "1a", 0.9756, 0.9065, 0.3789], ["O", "1a", 0.977, 0.1256, 0.6056]]}}, "values": {"formation_energy_eV_per_atom": -2.816, "energy_above_hull_meV_per_atom": 0, "cohesive_energy_eV_per_atom": 5.97, "band_gap_eV": 4.15, "gap_is_direct": false, "least_direct_gap_eV": 4.16, "density_g_per_cm3": 7.0, "volume_Å3_per_atom": 15.34, "magnetic_order": "none", "formation_energy_with_spin_orbit_eV_per_atom": -2.813, "band_gap_with_spin_orbit_eV": 4.09, "least_direct_gap_with_spin_orbit_eV": 4.11, "dimensions_of_bonding": 3, "is_polar": true, "nearest_neighbours_Å": {"Ge–O": 1.71, "Ac–O": 2.46}, "neighbours": {"Ac1": "8 O (6 at 2.47 to 2.63 and 2 at 2.97 to 3.00 Å)", "Ac2": "8 O at 2.46 to 2.75 Å", "Ac3": "9 O at 2.52 to 3.02 Å", "Ac4": "9 O at 2.53 to 3.41 Å and 1 Ge at 3.42 Å [1 more O at 3.97 Å]", "Ge1, Ge2, Ge3 and Ge4": "4 O at 1.71 to 1.84 Å [GeO₄ tetrahedron, angles 99 to 121°]", "O1, O4, O8, O9 and O11": "1 Ge at 1.71 to 1.74 Å and 2 Ac at 2.47 to 2.68 Å", "O2, O12, O13 and O14": "1 Ge at 1.76 to 1.79 Å and 3 Ac at 2.53 to 2.80 Å", "O3 and O5": "1 Ge at 1.76 Å and 3 Ac at 2.54 to 3.00 Å", "O6": "1 Ge at 1.73 Å and 3 Ac (1 at 2.46, 1 at 2.55 and 1 at 3.41 Å)", "O7": "2 Ge at 1.78 and 1.83 Å (117° apart) and 1 Ac at 2.63 Å", "O10": "2 Ge at 1.80 and 1.84 Å (125° apart) and 2 Ac at 3.02 and 3.12 Å"}, "shortest_distances_of_other_pairs_Å": {"Ge–Ge": 3.09, "Ac–Ge": 3.39, "Ac–Ac": 3.74}, "lowest_mixture_of_other_formulas": [{"formula": "Ac2Ge3O9", "space_group": "C2/m", "share_of_atoms": 0.636, "formation_energy_eV_per_atom": -2.614, "structure_is_by_analogy": true}, {"formula": "Ac2GeO5", "space_group": "P2_1/c", "share_of_atoms": 0.364, "formation_energy_eV_per_atom": -3.121, "structure_is_by_analogy": true}], "energy_above_that_mixture_meV_per_atom": -18}, "notes_on_the_results": {"notes": ["Through its 8 to 9 O, each Ac shares faces with 0 to 2 Ac, edges with 3 to 5 Ac and 1 to 3 Ge, and corners with 0 to 2 Ac and 4 to 6 Ge. Through its 4 O, each Ge shares edges with 1 to 3 Ac, and corners with 2 to 6 Ac and 0 to 2 Ge (Ge–O–Ge 117 to 125°).", "Learned potentials relaxed some other structures of this formula and put them higher, and DFT didn't calculate them. The nearest is in space group C2, and is estimated to lie about 70 meV per atom higher.", "The relaxed crystal is itself among the listed phases, one built by analogy with a form of La₂Ge₂O₇.", "No moments survive from a start with parallel spins.", "The band gap is indirect, from the zone-boundary point k = (0.5, 0.5, 0) to Γ. The least direct gap lies at Γ. Here k is in the reciprocal axes of the conventional cell."]}, "run_times": {"relaxation_and_ground_state": ["The learned potential PET-MAD, first guess at the structure, which DFT may not use (22 atoms): 12 s on 4 vCPUs (Intel Xeon).", "r²SCAN single point, 2 runs (22 atoms): 49 s (120 k-points) and 66 s (36 k-points, spin-polarised) on 16 vCPUs (Intel Xeon).", "r²SCAN single point (22 atoms, 3×3×3 k-mesh): 54 s on 4 vCPUs (Intel Xeon).", "r²SCAN relaxation (22 atoms, 36 k-points, 8 steps): 2.9 min on 16 vCPUs (Intel Xeon).", "r²SCAN single point with band energies, 2 runs (22 atoms, 36 k-points): 40 s (bands at 29 k-points) and 2.1 min (bands at 125 k-points) on 16 vCPUs (Intel Xeon).", "r²SCAN+SOC single point with band energies (22 atoms, 3×3×3 k-mesh, bands at 13 k-points): 4.0 min on 16 vCPUs (Intel Xeon).", "Together these used 3.1 vCPU-hours."]}}